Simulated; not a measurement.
{"title": "Si(OH)₂ leaving (*Ge)SiH(OH)₂, on Ge(111), with one H on each top Ge atom", "sort": "elimination of a divalent product", "process": "chemical etching, by neutral molecules or atoms in a vacuum, with no ions, light or solvent", "equation": "(*Ge)SiH(OH)₂ → *GeH + Si(OH)₂(g)", "notation": "A star marks an atom that is bound to the rest of the solid, a dot a dangling bond, and (g) one molecule or atom in the gas.", "surface": "Ge(111), with one H on each top Ge atom. In place of one H, a further Si atom with H, OH and OH was bound to the surface.", "series": [{"series": "A surface atom hands back one end group and leaves with two (the surface: Ge(111), with one H on each top Ge atom; the site: 1; the atom's end groups: H(OH)₂; the atom's bonds to the solid: 1; the added atom: Si)", "what_changes": "the group that moves", "here": "H"}, {"series": "A surface atom hands back one end group and leaves with two (the surface: Ge(111), with one H on each top Ge atom; the site: 1; the atom's bonds to the solid: 1; the added atom: Si; the group that moves: H)", "what_changes": "the atom's end groups", "here": "H(OH)₂"}], "method": {"slab": "The slab was cut from the bulk crystal, with 3 bilayers and an H-capped back. The lowest bilayer and its H are held. For this record DFT relaxed all but the 27 held atoms of the slab's 77 (Ge₅₄SiH₂₀O₂), in a periodic cell of 12.00 by 12.00 Å at 120° (1.25 nm²) that is 27.5 Å high. The cell's sides and the held atoms' places were set beforehand, with our DFT code, another plane-wave PAW code.", "dft": "Plane-wave PAW DFT in VASP 6.6.1, with a cutoff of 500 eV, a 2×2 mesh of k-points shifted from Γ by 0.5 and 0.5 of a step, Gaussian smearing of 0.01 eV and a dipole correction. Each gas is one molecule in a box, at the same cutoff. The PAW datasets are VASP's Ge_GW, Ge_d, H_GW, O_GW_new and Si, whose projectors are applied in real space on slabs. Of an element's two, the one with the d shell as valence is for its atoms in the bonds that the search named, those that leave, those bound to N, O or F before the step, and a gas's. Structures were converged on r²SCAN+rVV10's own forces, to 0.045 eV/Å unless a doubt says otherwise, by our optimiser, in which a learned potential only chooses the next point. Each energy is then a single point from a fresh start, with its total moment held at a whole number. Where a closed shell on a slab had orbitals that polarise easily, or a narrow gap, a start with opposed moments was tried too, and a triplet if that won, if the gap was narrow or, in r²SCAN+rVV10, if one atom had filled and empty levels close together. A molecule with a small gap was tried at other total moments. Other methods began from r²SCAN+rVV10's moments, and on a slab kept an open shell's total. The lowest state is given, and that search can miss a lower one. The values in HSE06-D3(BJ), rev-vdW-DF2 and RPBE are such single points on r²SCAN+rVV10's structures, and not those methods' own minima or saddles. RPBE has no dispersion term, so can put a state that dispersion binds, as it does a large adsorbed molecule, far too high. Short launches in RPBE start each run, seed its spins, and print the charges of r²SCAN+rVV10's orbitals, which they then hold still. Their energies and forces, of which VASP can warn, aren't used. HSE06's exact exchange is on VASP's coarser grid (PRECFOCK = Fast), which by an estimate puts about 1% of such cases off by 0.02 to 0.05 eV, or over 10% of a small value.", "search": "Paths were searched with the potential PET-MAD (PET-MAD-S 1.6, learned from r²SCAN without spin), with D3(BJ) added. From 1 choice of reacting atoms it relaxed 109 poses with the bonds half made, tried to climb from 21 of them to saddles, and drove the bonds from 10 other starts, and found 20 paths, repeats included. 7 of the lowest paths were then tried in DFT. The record gives the lowest, preferring those without side reactions. Each saddle has a negative curvature in DFT, and was followed down on both sides. A lower path, or another reaction altogether, may exist. Beside those counts, a second search from 36 new starts, with another learned potential, offered DFT two further paths. The lowest product was also sought by a second search, from new starts.", "zero_point_terms": "They are harmonic, from the vibrations of 10 atoms at and around the reacting bonds, with all the others held. DFT's are from central differences of 0.03 Å, which soften the turning of an X–H, so that a free H₂'s or HF's reads up to about 200i cm⁻¹. "}, "known_errors": ["Against seven measured activation energies of eliminations from silanes, halodisilanes and germanes in the gas, r²SCAN+rVV10 with zero-point terms was off by 0.18 eV on average (8%), and missed our mark on the changes between like reactions (0.28 eV off, or about 100% of their mean size). On those molecules ωB97M-V (7%) and CCSD(T) (5%) met our marks. Taking SiF₂, SiCl₂, GeCl₂ or GeBr₂ out of a whole dimer on a perfect (100) terrace needed about twice the energy that their measured desorption temperatures imply (2.1 eV or 93% more, for an assumed prefactor of 10¹⁴ per second), which missed our mark, so a real face probably loses them by another route. These checks, and any counts of repeated searches, are from calculations in our DFT code, another code. The quickest 26 of 28 steps that were searched afresh in both codes had the same sort of outcome, though in one a search found only a part of the path. Their r²SCAN+rVV10 barriers and other energies differed by a mean 0.018 eV (under 2%), and by at most 0.05 eV but for two reaction energies (0.13 and 0.28 eV), whose searches probably found different products. The other 2 weren't compared.", "In a random 44 steps with a whole barrier, a harder search from another seed moved that by a mean 0.04 eV (3%), and lowered no highest saddle by over 0.05 eV, but in two it found only a barrier 0.3 or 0.5 eV (5 or 48%) higher. Of eight with a partial or stray path, it lowered one by 1.05 eV (75% of those barriers' mean). Of 11 with no barrier, it gave a saddle in one. ", "Energies are electronic ones, extrapolated to no smearing, with no zero-point, thermal or entropy terms and no spin–orbit coupling. They hold for this slab and coverage, and the slab's size wasn't varied for this case."], "reacting_bonds": {"mechanism_searched": "The reacting Si atom hands H to the Ge atom below it, and leaves.", "site_and_mechanism": "directly", "bonds_to_form": ["Ge46–H73"], "bonds_to_break": ["Si72–H73", "Si72–Ge46"]}, "outcome": "Two saddles were found on the path. On its path the group first parts from its back bond, and only then hands over its H.", "values": [{"quantity": "barrier", "definition": "The energy of saddle 2 less that of the surface before the step. It's the path's largest rise from a minimum to a later saddle.", "eV": {"r²SCAN+rVV10": 2.27, "HSE06-D3(BJ)": 2.36, "rev-vdW-DF2": 1.93, "RPBE": 1.9}, "agreement": "The slab's 3 methods with dispersion span 0.43 eV, or 19% of r²SCAN+rVV10's value.", "zero_point_term_to_add_eV": {"r²SCAN+rVV10": -0.12}}, {"quantity": "reverse barrier", "definition": "The energy of saddle 1 less that of intermediate 1. It's the largest such rise on the way back from the path's end. Each method takes its own largest such value, among the sound states that it calculated, so in HSE06-D3(BJ) it's from the path's end to saddle 2.", "eV": {"r²SCAN+rVV10": 0.62, "HSE06-D3(BJ)": 0.69, "rev-vdW-DF2": 0.71, "RPBE": 0.78}, "agreement": "The slab's 3 methods with dispersion span 0.09 eV, or 15% of r²SCAN+rVV10's value.", "zero_point_term_to_add_eV": {"r²SCAN+rVV10": 0.0}}, {"quantity": "reaction energy", "definition": "The energy of the products apart less that of the surface before the step. It's negative where the step releases energy. The surface after is the lowest of 2 relaxed forms.", "eV": {"r²SCAN+rVV10": 1.94, "HSE06-D3(BJ)": 1.99, "rev-vdW-DF2": 1.67, "RPBE": 1.18}, "agreement": "The slab's 3 methods with dispersion agree on the sign, and span 0.32 eV, or 16% of r²SCAN+rVV10's value. RPBE, without dispersion, has the same sign as r²SCAN+rVV10.", "zero_point_term_to_add_eV": {"r²SCAN+rVV10": -0.08}}, {"quantity": "reaction energy before anything leaves", "definition": "The energy of the path's end less that of the surface before the step.", "eV": {"r²SCAN+rVV10": 1.71, "HSE06-D3(BJ)": 1.67, "rev-vdW-DF2": 1.45, "RPBE": 1.31}, "agreement": "The slab's 3 methods with dispersion agree on the sign, and span 0.26 eV, or 15% of r²SCAN+rVV10's value. RPBE, without dispersion, has the same sign as r²SCAN+rVV10.", "zero_point_term_to_add_eV": {"r²SCAN+rVV10": -0.07}}, {"quantity": "desorption energy of what leaves", "definition": "The energy of the products apart less that of the path's end. It includes the surface's relaxation afterwards, and no barrier to it was searched for.", "eV": {"r²SCAN+rVV10": 0.23, "HSE06-D3(BJ)": 0.33, "rev-vdW-DF2": 0.22, "RPBE": -0.13}, "agreement": "The slab's 3 methods with dispersion agree on the sign, and span 0.11 eV, or 48% of r²SCAN+rVV10's value. RPBE, without dispersion, has the opposite sign to r²SCAN+rVV10.", "zero_point_term_to_add_eV": {"r²SCAN+rVV10": -0.01}}], "rate_constants": {"about": "log₁₀ of rates in s⁻¹ over one saddle at one site, by harmonic transition-state theory. Each takes its method's energies, and r²SCAN+rVV10's quantum vibrations of the atoms that the zero-point terms cover, with those under 50 cm⁻¹ raised to that. The spread is that of the methods with dispersion. It isn't the whole error, since tunnelling, other paths, anharmonic motion and the other atoms' entropy are left out. None is given where a barrier is too low for the theory, or from a molecule that the method binds by under 3kT. They haven't been checked against measurements, and aren't rates of growth or etching.", "tables": [{"of": "From the surface before the step over saddle 2.", "rates": [{"celsius": 25, "log10_per_second": {"r²SCAN+rVV10": -23.7, "HSE06-D3(BJ)": -25.2, "rev-vdW-DF2": -18.0, "RPBE": -17.5}, "spread_in_decades": 7.2}, {"celsius": 250, "log10_per_second": {"r²SCAN+rVV10": -7.9, "HSE06-D3(BJ)": -8.8, "rev-vdW-DF2": -4.7, "RPBE": -4.4}, "spread_in_decades": 4.1}, {"celsius": 600, "log10_per_second": {"r²SCAN+rVV10": 0.5, "HSE06-D3(BJ)": 0.0, "rev-vdW-DF2": 2.5, "RPBE": 2.6}, "spread_in_decades": 2.5}]}, {"of": "Backwards from intermediate 1 over saddle 1. In HSE06-D3(BJ) another of the path's rises is larger, so there the step can be slower than this.", "rates": [{"celsius": 25, "log10_per_second": {"r²SCAN+rVV10": 1.5, "HSE06-D3(BJ)": 2.0, "rev-vdW-DF2": 0.0, "RPBE": null}, "spread_in_decades": 2.0}, {"celsius": 250, "log10_per_second": {"r²SCAN+rVV10": 6.0, "HSE06-D3(BJ)": 6.3, "rev-vdW-DF2": 5.2, "RPBE": null}, "spread_in_decades": 1.1}, {"celsius": 600, "log10_per_second": {"r²SCAN+rVV10": 8.4, "HSE06-D3(BJ)": 8.6, "rev-vdW-DF2": 7.9, "RPBE": null}, "spread_in_decades": 0.7}]}]}, "notes": ["A separate search over sites and conformers found no product of this equation alone that lies more than 0.05 eV below this path's."], "states": {"about": "All of these are r²SCAN+rVV10's, unless a key names another method. An atom's number is its place in the cell, and a bonded neighbour is any atom within about 1.3 times the sum of the covalent radii, which at a saddle can be a mere contact. Energies count from the surface before the step, with any arriving gas far away. An imaginary wavenumber is from DFT's curvature along a direction that the optimiser's model gave, so its size is roughly a lower limit. Stiff vibrations are the harmonic ones above 1300 cm⁻¹, of the atoms around the reacting bonds alone. A slab's gap and edges are those of the whole thin slab at its k-points, surface states and underside included, so they aren't the material's own. Those points omit Γ, so they can overstate even the slab's gap, and serve only to compare states. Where a molecule has no bound empty level, its LUMO is a state of its box. The dipole is the whole cell's, and is positive where its positive end is on top. Bader's charges are left out where their basins were doubtful, and on a slab with covalent bonds between like atoms, where their signs can mislead. Hirshfeld's are on another scale, and are usually several times smaller. ", "in_order": [{"state": "the surface before the step", "is": "a minimum", "energy_eV": 0.0, "lengths_Å": {"Ge46–H73": 3.24, "Si72–H73": 1.48, "Si72–Ge46": 2.39}, "stiff_vibrations_per_cm": [2211, 3758, 3774], "bonded_neighbours_Å": {"Ge46": "Si72 2.39, Ge39 2.44, Ge37 2.44, Ge40 2.45", "Si72": "H73 1.48, O74 1.63, O76 1.64, Ge46 2.39", "H73": "Si72 1.48"}, "hirshfeld_charges_e": {"Ge46": -0.02, "Si72": 0.38, "H73": -0.08}, "gap_eV": {"r²SCAN+rVV10": 1.48, "HSE06-D3(BJ)": 1.82}, "band_edges_from_the_vacuum_eV": {"r²SCAN+rVV10": {"highest_filled": -5.02, "lowest_empty": -3.53}, "HSE06-D3(BJ)": {"highest_filled": -5.21, "lowest_empty": -3.4}}, "dipole_e_Å": -0.23}, {"state": "the path's start", "is": "a minimum", "energy_eV": 0.0, "lengths_Å": {"Ge46–H73": 3.24, "Si72–H73": 1.48, "Si72–Ge46": 2.39}}, {"state": "saddle 1", "is": "a saddle", "energy_eV": 1.98, "lengths_Å": {"Ge46–H73": 2.57, "Si72–H73": 1.47, "Si72–Ge46": 2.88}, "angles_deg": {"Si72–H73–Ge46": 86, "Si72–Ge46–H73": 31}, "stiff_vibrations_per_cm": [2207, 3578, 3812], "bonded_neighbours_Å": {"Ge46": "Ge40 2.48, Ge37 2.50, Ge39 2.51, Si72 2.88", "Si72": "H73 1.47, H71 1.77, O74 1.62, O76 1.62, Ge46 2.88, Ge54 2.97", "H73": "Si72 1.47"}, "hirshfeld_charges_e": {"Ge46": -0.05, "Si72": 0.43, "H73": -0.08}, "gap_eV": {"r²SCAN+rVV10": 1.45, "HSE06-D3(BJ)": 1.78}, "dipole_e_Å": 0.17, "other_bonds_since_the_reactants": "Ge54–Si72 and H71–Si72 formed"}, {"state": "intermediate 1", "is": "a minimum", "energy_eV": 1.36, "lengths_Å": {"Ge46–H73": 4.64, "Si72–H73": 1.47, "Si72–Ge46": 4.77}, "stiff_vibrations_per_cm": [2283, 3627, 3695], "bonded_neighbours_Å": {"Ge46": "Ge39 2.49, Ge37 2.50, Ge40 2.50", "Si72": "H73 1.47, H71 1.56, O76 1.61, O74 1.61", "H73": "Si72 1.47"}, "hirshfeld_charges_e": {"Ge46": -0.07, "Si72": 0.5, "H73": -0.05}, "gap_eV": {"r²SCAN+rVV10": 1.04, "HSE06-D3(BJ)": 1.4}, "dipole_e_Å": 0.03, "other_bonds_since_the_reactants": "H71–Si72 formed"}, {"state": "saddle 2", "is": "a saddle", "energy_eV": 2.27, "lengths_Å": {"Ge46–H73": 1.79, "Si72–H73": 1.79, "Si72–Ge46": 3.47}, "angles_deg": {"Si72–H73–Ge46": 152, "Si72–Ge46–H73": 14}, "imaginary_wavenumber_per_cm": 601, "stiff_vibrations_per_cm": [3635, 3751], "bonded_neighbours_Å": {"Ge46": "H73 1.79, Ge37 2.45, Ge40 2.46, Ge39 2.47", "Si72": "O76 1.63, O74 1.64, H73 1.79, H71 1.90", "H73": "Ge46 1.79, Si72 1.79"}, "hirshfeld_charges_e": {"Ge46": 0.01, "Si72": 0.42, "H73": -0.07}, "gap_eV": {"r²SCAN+rVV10": 1.31, "HSE06-D3(BJ)": 1.67}, "dipole_e_Å": 0.17, "other_bonds_since_the_reactants": "H71–Si72 formed"}, {"state": "the path's end", "is": "a minimum", "energy_eV": 1.71, "lengths_Å": {"Ge46–H73": 1.55, "Si72–H73": 3.28, "Si72–Ge46": 4.35}, "stiff_vibrations_per_cm": [2014, 3753, 3773], "bonded_neighbours_Å": {"Ge46": "H73 1.55, Ge40 2.43, Ge37 2.44, Ge39 2.44", "Si72": "O76 1.64, O74 1.66", "H73": "Ge46 1.55"}, "hirshfeld_charges_e": {"Ge46": 0.05, "Si72": 0.29, "H73": -0.07}, "gap_eV": {"r²SCAN+rVV10": 1.48, "HSE06-D3(BJ)": 1.82}, "dipole_e_Å": -0.15}, {"state": "the surface after the step", "is": "a minimum", "lengths_Å": {"Ge46–H73": 1.54}, "stiff_vibrations_per_cm": [2037], "bonded_neighbours_Å": {"Ge46": "H73 1.54, Ge40 2.44, Ge39 2.44, Ge37 2.44", "H73": "Ge46 1.54"}, "hirshfeld_charges_e": {"Ge46": 0.05, "H73": -0.06}, "gap_eV": {"r²SCAN+rVV10": 1.49, "HSE06-D3(BJ)": 1.82}, "band_edges_from_the_vacuum_eV": {"r²SCAN+rVV10": {"highest_filled": -4.69, "lowest_empty": -3.2}, "HSE06-D3(BJ)": {"highest_filled": -4.86, "lowest_empty": -3.04}}, "dipole_e_Å": 0.0}, {"state": "the leaving gas", "is": "a molecule of SiH₂O₂", "stiff_vibrations_per_cm": [3750, 3821], "bonded_neighbours_Å": {"Si72": "O76 1.64, O74 1.66"}, "hirshfeld_charges_e": {"Si72": 0.28}, "homo_lumo_gap_eV": {"r²SCAN+rVV10": 4.35, "HSE06-D3(BJ)": 5.18}}]}, "structures": {"about": "Positions in Å of the reacting groups and the atoms that hold them, with the vacuum along +z. The minima and saddles are r²SCAN+rVV10's. The slab is periodic in its plane, so two bonded atoms may be printed a cell apart.", "the path's start": "Ge37 2.01 8.08 14.06; Ge39 3.99 4.63 14.05; Ge40 5.99 8.07 14.06; Ge46 3.99 6.92 14.89; Ge54 2.00 3.46 14.84; H71 2.01 3.45 16.39; Si72 4.05 6.94 17.28; H73 2.74 6.55 17.86; O74 5.27 5.97 17.79; H75 5.43 5.13 17.35; O76 4.31 8.45 17.84; H77 5.14 8.88 17.58", "saddle 1": "Ge37 2.09 8.02 14.13; Ge39 4.04 4.76 14.03; Ge40 5.92 8.02 14.13; Ge46 4.02 6.93 15.29; Ge54 2.03 3.47 14.65; H71 2.09 3.58 16.34; Si72 2.65 5.11 17.05; H73 1.83 5.80 16.05; O74 4.04 4.47 17.59; H75 4.77 4.26 16.99; O76 1.78 5.33 18.40; H77 2.18 5.00 19.22", "saddle 2": "Ge37 2.04 8.05 14.08; Ge39 3.99 4.69 14.04; Ge40 5.97 8.07 14.10; Ge46 4.00 6.95 15.04; Ge54 1.99 3.47 14.77; H71 2.04 3.80 16.40; Si72 2.80 5.00 17.66; H73 3.40 6.32 16.61; O74 4.10 4.12 18.13; H75 4.79 3.91 17.48; O76 1.90 5.12 19.01; H77 2.21 4.65 19.80", "the path's end": "Ge37 2.00 8.08 14.08; Ge39 4.01 4.61 14.07; Ge40 6.01 8.09 14.04; Ge46 4.02 6.93 14.83; Ge54 2.00 3.45 14.82; H71 1.98 3.43 16.38; Si72 2.35 4.98 18.34; H73 4.06 6.96 16.37; O74 3.99 4.70 18.24; H75 4.48 5.30 17.67; O76 1.92 3.77 19.36; H77 2.63 3.18 19.66"}, "run_times": ["relaxations with the learned potential PET-MAD and D3(BJ) (77 atoms): 75 s on 8 vCPUs (AMD EPYC).", "r²SCAN+rVV10 relaxation in VASP, with the learned potential PET-MAD choosing the steps, 6 runs (72 to 77 atoms): 356 to 622 s each on 32 vCPUs (AMD EPYC, Intel Xeon).", "r²SCAN+rVV10 single point in VASP, after a rough start in RPBE, 14 runs (72 to 77 atoms): 258 to 948 s each on 32 vCPUs (AMD EPYC, Intel Xeon).", "r²SCAN+rVV10 relaxation in VASP, with the learned potential PET-MAD choosing the steps, 3 runs (77 atoms): 714 to 1,176 s each on 16 vCPUs (AMD EPYC).", "search for the step's paths with the learned potential PET-MAD and D3(BJ) (77 atoms): 1,780 s on 16 vCPUs (AMD EPYC).", "starts for a second search with the learned potential PET-MAD and D3(BJ) (77 atoms): 292 s on 8 vCPUs (AMD EPYC).", "searches for saddles and their ends with a learned potential, and not DFT (77 atoms): 83 s on one shared H100.", "single points on a second search's paths with the learned potential PET-MAD and D3(BJ) (77 atoms): 52 s on 4 vCPUs (Intel Xeon).", "r²SCAN+rVV10 search for saddles and their ends in VASP, with the learned potential PET-MAD choosing the steps (77 atoms): 22,810 s on 32 vCPUs (AMD EPYC).", "search for the lowest product with the learned potential PET-MAD and D3(BJ) (77 atoms): 98 s on 16 vCPUs (Intel Xeon).", "first guesses at the step's saddles with the learned potential PET-MAD and D3(BJ) (77 atoms): 176 s on 16 vCPUs (Intel Xeon).", "relaxations with a learned potential, and not DFT (72 atoms): 7 s on one shared H100.", "checks of the proposed structures with the learned potential PET-MAD and D3(BJ) (77 atoms): 37 s on 8 vCPUs (Intel Xeon).", "r²SCAN+rVV10 relaxation of a molecule in VASP, with the learned potential PET-MAD choosing the steps (5 atoms): 86 s on 8 vCPUs (AMD EPYC).", "r²SCAN+rVV10 single point of a molecule in VASP, after a rough start in RPBE (5 atoms): 79 s on 8 vCPUs (AMD EPYC).", "rev-vdW-DF2 single point of a molecule in VASP, after a rough start in RPBE (5 atoms): 38 s on 8 vCPUs (Intel Xeon).", "RPBE single point of a molecule in VASP, after a rough start in RPBE (5 atoms): 15 s on 8 vCPUs (AMD EPYC).", "HSE06-D3(BJ) single point of a molecule in VASP, after a rough start in RPBE (5 atoms): 28 s on 8 vCPUs (Intel Xeon).", "rev-vdW-DF2 single point in VASP, after a rough start in RPBE, 6 runs (72 to 77 atoms): 198 to 800 s each on 16 vCPUs (AMD EPYC, Intel Xeon).", "RPBE single point in VASP, after a rough start in RPBE, 6 runs (72 to 77 atoms): 177 to 416 s each on 16 vCPUs (AMD EPYC, Intel Xeon).", "HSE06-D3(BJ) single point in VASP, after a rough start in RPBE, 6 runs (72 to 77 atoms): 559 to 1,217 s each on 32 vCPUs (AMD EPYC, Intel Xeon).", "r²SCAN+rVV10 force constants by finite differences in VASP, 6 runs (72 to 77 atoms): 3,138 to 8,935 s each on 32 vCPUs (AMD EPYC, Intel Xeon).", "r²SCAN+rVV10 force constants by finite differences in VASP (5 atoms): 876 s on 8 vCPUs (Intel Xeon)."]}